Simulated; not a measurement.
{"formula": "VPt", "space_group": "Pmma", "property": "orbital make-up of the electronic states", "method": {"name": "r²SCAN, with Löwdin's projections of the states", "program": "our DFT code", "known_error": "In our tests on 61 crystals, our DFT code and VASP agreed within 0.05 eV on a centre and 1 point on a share nine times in ten, but another choice of orbitals often changes a share by 10 to 60% of itself, and typically moves a centre by 0.1 eV, or by 0.3 for an early metal's d and 0.7 for a metal's p."}, "notes": ["Our DFT code projects the states on free atoms' orbitals, made orthogonal by Löwdin's method, and our own script averages over energy, so counts and shares are approximate.", "A shell's centre is the mean energy of the middle 80% of its filled states, over all its element's atoms, and its marks are the means around their 10% and 90% points. Its count includes its share of the bonds, so a formally empty shell has one too.", "Energies are from the Fermi level, and states are counted down to −12 eV, or −17 for V 3d. A shell may have gaps between its marks, so its centre is a mean and needn't be a level. Weight in a distant band can pull a mark far out, and the centre too.", "Densities of states are of both spins, and are converged to about 5%, except beside narrow peaks and in dips. Those at the Fermi level are averaged over about 0.1 eV, so beside a steep edge they take in its tail.", "The rest of the states lies in shells that aren't named, such as most elements' outer s, or in no orbital, as between the atoms. Most metals' empty p shells aren't projected on, so their neighbours' counts and shares take in part of that weight.", "These states are calculated without spin–orbit coupling, which would split Pt 5d.", "The remaining notes are on the crystal's structure and ground state.", "A crystal with this formula and space group has been made, but this one began from another, predicted structure, and needn't have the same arrangement of atoms.", "r²SCAN can give a metal moments that are too large, or that the real one lacks, and can choose the wrong order."], "structure": {"cell": {"a": 13.382, "b": 2.703, "c": 4.751}, "sites": [["V", "2e", 0.25, 0, -0.0039], ["V", "4i", 0.085, 0, 0.3298], ["Pt", "2f", 0.25, 0.5, 0.4894], ["Pt", "4j", 0.0834, 0.5, 0.832]], "relaxed_in": "r²SCAN", "starting_structure": "a calculated one from the Alexandria database"}, "values": {"filled_shells": {"V 3d": {"electrons_per_atom": 3.9, "centre_eV": -1.96, "lower_mark_eV": -5.3, "upper_mark_eV": -0.4}, "Pt 5d": {"electrons_per_atom": 8.9, "centre_eV": -4.29, "lower_mark_eV": -6.1, "upper_mark_eV": -2.0}}, "states_at_the_fermi_level_per_eV_per_atom": 0.65, "mean_states_per_eV_per_atom_in_ranges_from_the_fermi_level": {"−1.5 to 0 eV": 0.96, "−0.3 to 0 eV": 0.65, "0 to 0.3 eV": 0.75, "0 to 1.5 eV": 1.0}, "shares_at_the_fermi_level_percent": {"V 3d": 74, "Pt 5d": 16, "the rest": 10}, "states_at_the_fermi_level_per_eV_per_atom_of_its_element": {"V 3d": 0.96, "Pt 5d": 0.2}}, "ground_state": {"method": "r²SCAN", "program": "our DFT code", "energy_above_hull_meV_per_atom": 34, "magnetic_order": "antiferromagnetic"}, "notes_on_the_results": {"notes": ["Within 1.5 eV of the Fermi level the density of states, per eV and atom and averaged over about 0.1 eV, is highest (1.46) at +1.15 eV. Within 1.5 eV of the Fermi level it is lowest (0.60) at +0.35 eV.", "The remaining notes are on the crystal's structure and ground state.", "The crystal lies 34 meV per atom above another structure of this formula, one from the Materials Project in space group Pmma too but with its atoms arranged differently."]}, "run_times": {"this_property": ["Our DFT code, r²SCAN single point with density of states (24 atoms, 192 k-points, 980-point k-mesh for the density of states, spin-polarised): 3.6 min on 16 vCPUs (Intel Xeon)."]}}